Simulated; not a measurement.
{"formula": "Hf6VBi2", "space_group": "P-62m", "property": "relaxed structure and formation energy", "method": {"name": "r²SCAN", "program": "our DFT code", "known_error": "On magnetic metals in our tests, it missed measured formation enthalpies by 0.08 eV per atom and volumes by 2% on average. Its competing phases and elements may have used any of our builds. Put on one zero, their energies agreed within 0.13 meV per atom in nine of ten, but about one magnetic run in fifty ended in another state."}, "notes": ["A learned potential took the relaxation's first steps, and DFT finished it. No distortion of lower symmetry was looked for, except any that an order of spins or orbitals brings, so the crystal may be unstable against one.", "The values with spin–orbit coupling rest on a further run, with no atom moved and the spins started along c. All the others leave it out. In our tests on six compounds, our DFT code and VASP differed by 0.01 eV per atom on average in the coupling's effect on the formation energy.", "The hull is built from a list of measured and predicted phases of these elements, in the same method. Most of those were relaxed by a learned potential and then loosely by DFT, which in a few left the potential's cell as it was.", "In our tests the cohesive energies of 22 transition metals missed by 0.4 eV per atom on average, and a compound carries its elements' errors in proportion.", "Without spin–orbit coupling, which lowers free atoms of Tl, Pb, Bi and Po, the cohesive energy is too high.", "The states at the Fermi level are averaged over about 0.1 eV.", "A label such as Hf1 counts that element's sites, in the structure's order.", "The formation energy is relative to hcp Hf, bcc V and rhombohedral Bi.", "Our list of phases has no other structure of this formula, so none was compared.", "r²SCAN can give a metal moments that are too large, or that the real one lacks, and can choose the wrong order."], "caution": "Some of these results are doubtful; see the notes after them.", "structure": {"cell": {"a": 7.819, "c": 3.749}, "sites": [["Hf", "3f", 0.3797, 0, 0], ["Hf", "3g", 0.7604, 0, 0.5], ["V", "1a", 0, 0, 0], ["Bi", "2d", "1/3", "2/3", 0.5]], "relaxed_in": "r²SCAN", "before_relaxation": {"source": "a calculated one from the Open Quantum Materials Database", "space_group": "P-62m", "cell": {"a": 7.876, "c": 3.722}, "sites": [["Hf", "3f", 0.3742, 0, 0], ["Hf", "3g", 0.7598, 0, 0.5], ["V", "1a", 0, 0, 0], ["Bi", "2d", "1/3", "2/3", 0.5]]}}, "values": {"formation_energy_eV_per_atom": -0.153, "energy_above_hull_meV_per_atom": 55, "cohesive_energy_eV_per_atom": 5.42, "band_gap_eV": 0.0, "states_at_fermi_level_per_eV_per_atom": 0.51, "unenhanced_sommerfeld_coefficient_mJ_per_K2_per_mol_of_atoms": 1.21, "density_g_per_cm3": 12.88, "volume_Å3_per_atom": 22.06, "magnetic_order": "antiferromagnetic", "kind_of_order_is_decided_in_this_method": false, "net_moment_μB_per_formula_unit": 0.0, "formation_energy_with_spin_orbit_eV_per_atom": -0.136, "band_gap_with_spin_orbit_eV": 0.0, "states_at_fermi_level_with_spin_orbit_per_eV_per_atom": 0.55, "dimensions_of_bonding": 3, "is_polar": false, "nearest_neighbours_Å": {"Hf–V": 2.65, "Hf–Bi": 3.04}, "neighbours": {"Hf1": "1 V at 2.97 Å, 4 Bi at 3.08 Å and 8 Hf (4 at 3.21, 2 at 3.52 and 2 at 3.75 Å)", "Hf2": "2 V at 2.65 Å (90° apart), 2 Bi at 3.04 Å and 10 Hf at 3.21 to 3.75 Å", "V": "9 Hf (6 at 2.65 and 3 at 2.97 Å) [tricapped trigonal prism]", "Bi": "9 Hf (3 at 3.04 and 6 at 3.08 Å)"}, "shortest_distances_of_other_pairs_Å": {"V–V": 3.75, "Bi–Bi": 3.75}, "lowest_mixture_of_other_formulas": [{"formula": "Hf4VBi2", "space_group": "I4/mcm", "share_of_atoms": 0.778, "formation_energy_eV_per_atom": -0.267, "structure_is_by_analogy": true}, {"formula": "Hf", "share_of_atoms": 0.222}], "energy_above_that_mixture_meV_per_atom": 55}, "notes_on_the_results": {"notes": ["The magnetic order is undecided, since the lowest states are too close to rank with confidence.", "In its magnetic order, a distortion strains the crystal by up to 0.7% and shifts atoms by up to 0.07 Å, which is averaged out in the structure that is given."]}, "run_times": {"relaxation_and_ground_state": ["The learned potential PET-OMat, first guess at the structure, which DFT may not use (9 atoms): 12 s on 4 vCPUs (AMD EPYC).", "Our DFT code, r²SCAN single point, 14 runs (9 atoms): from 27 s (275 k-points, light settings) to 1.9 min (624 k-points, spin-polarised) on 4 vCPUs (Intel Xeon), summing to 14 min.", "Our DFT code, r²SCAN single point, 4 runs (18 atoms, spin-polarised): from 39 s (150 k-points, light settings) to 2.0 min (198 k-points, light settings) on 16 vCPUs, summing to 5.4 min.", "Our DFT code, r²SCAN relaxation (9 atoms, 250 k-points, 6 steps): 90 s on 4 vCPUs (Intel Xeon).", "Our DFT code, r²SCAN relaxation, 2 runs (spin-polarised): 83 s (9 atoms, 624 k-points, 5 steps) and 6.0 min (18 atoms, 312 k-points, 8 steps) on 16 vCPUs (Intel Xeon).", "Our DFT code, r²SCAN single point with band energies (18 atoms, 312 k-points, bands at 128 k-points, spin-polarised): 5.7 min on 16 vCPUs (Intel Xeon).", "Our DFT code, r²SCAN single point with density of states (18 atoms, 64 k-points, 512-point k-mesh for the density of states, spin-polarised): 1.9 min on 16 vCPUs (Intel Xeon).", "Our DFT code, r²SCAN+SOC single point with density of states (18 atoms, 64 k-points, 512-point k-mesh for the density of states): 3.4 min on 16 vCPUs (AMD EPYC).", "Together these used 7.4 vCPU-hours."]}}